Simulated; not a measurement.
{"formula": "ScW2Mo8", "space_group": "C2/m", "property": "plasma frequency and Fermi velocity", "method": {"name": "r²SCAN", "program": "The DFT code and BoltzTraP2 26.3.1", "known_error": "In our tests on 28 metals, its plasma frequencies missed the measured ones by 13% in the median and were mostly too high, most of all in the magnets Fe and FeSn, at 1.7 and 2.6 times the measured."}, "notes": ["BoltzTraP2 interpolated the bands from 7352 irreducible k-points. The sums over the Fermi surface are at 300 K, without spin–orbit coupling. The plasma frequency is Drude's, unscreened. All electrons are taken to have one mean free path λ, which isn't calculated. Correlations that make electrons heavier are left out."], "values": {"plasma_frequency_eV": 5.33, "rms_fermi_velocity_1e5_m_per_s": 5.87, "resistivity_times_mean_free_path_1e-16_ohm_m2": 10.9, "lowest_plasma_frequency_eV": 4.62, "highest_plasma_frequency_eV": 5.66, "resistivity_times_mean_free_path_along_best_axis_1e-16_ohm_m2": 9.84, "resistivity_times_mean_free_path_along_worst_axis_1e-16_ohm_m2": 13.6}, "structure": {"cell": {"a": 16.231, "b": 3.169, "c": 7.097, "beta": 105.21}, "sites": [["Sc", "2a", 0, 0, 0], ["W", "4i", 0.2712, 0, 0.3611], ["Mo", "4i", 0.0909, 0, 0.4547], ["Mo", "4i", 0.1809, 0, 0.9106], ["Mo", "4i", 0.3585, 0, 0.8106], ["Mo", "4i", 0.451, 0, 0.2818]], "relaxed_in": "r²SCAN", "starting_structure": "a calculated one from the Alexandria database"}, "ground_state": {"method": "r²SCAN", "program": "dft", "energy_above_hull_meV_per_atom": 18, "magnetic_order": "none"}, "notes_on_the_results": {"notes": ["The plasma frequency is 5.66 eV at 22° from c, 5.65 along b and 4.62 at 12° from [101], with a root mean square of 5.33. On their own k-mesh, these sums have 0.51 states per eV and atom at the Fermi level.", "The resistivity times λ is 9.84 × 10⁻¹⁶ Ω m² at 22° from c, 10.0 along b and 13.6 at 12° from [101], with a harmonic mean of 10.9."]}, "run_times": {"this_property": ["r²SCAN single point with band energies, 17 runs (11 atoms, 288 k-points): from 13 s (bands at 128 k-points) to 33 s (bands at 1,050 k-points) on 16 vCPUs (AMD EPYC), summing to 7.2 min.", "BoltzTraP2, band interpolation and Boltzmann transport, 4 runs (11 atoms): from 8 s (9 bands, 861 irreducible k-points) to 39 s (9 bands, 2,806 irreducible k-points) on 4 vCPUs (AMD EPYC), summing to 66 s.", "BoltzTraP2, band interpolation and Boltzmann transport (11 atoms, 9 bands, 7,352 irreducible k-points): 2.6 min on 32 vCPUs (AMD EPYC).", "Together these used 3.4 vCPU-hours."]}}